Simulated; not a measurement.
{"formula": "NiRuRh6", "space_group": "P4/mmm", "property": "Mössbauer parameters", "of": {"nucleus": "99Ru"}, "method": {"name": "r²SCAN", "program": "dft", "known_error": "In our tests its isomer shifts missed 11 measured ones by 0.06 mm/s on average, of a range of 1.9."}, "notes": ["The parameters are for atoms at rest. Velocities are for the γ ray of 89.4 keV. The coupling is eQVzz, for the excited level's tabulated quadrupole moment Q of +231 mb (Stone, IAEA, INDC(NDS)-0833, 2021).", "The hyperfine field rests on the calculated magnetic order, leaves out its orbital and dipolar parts, which can be as large, and isn't given as a value. In our tests on two oxides, with parallel spins, it was 0.9 and 2.9 times the measured one.", "The isomer shift is against Ru metal, from the density at the nucleus by a straight line that is fitted to the measured shifts of 11 sites. Four of those are complex ions, which we calculated in salts of our own choice. We haven't compared this nucleus's calculated couplings with measured ones.", "The gradients are those of the magnetic state, whose order, uneven filling of the orbitals or slight distortion can give a site a gradient or an asymmetry that the structure's symmetry forbids.", "The remaining notes are on the crystal's structure and ground state.", "r²SCAN can give a metal moments that are too large, or that the real one lacks, and can choose the wrong order."], "values": {"sites": {"Ru": {"isomer_shift_mm_per_s": -0.06, "quadrupole_coupling_mm_per_s": -0.04, "Vzz_1e21_V_per_m2": -0.57, "asymmetry": 0.51, "Vzz_axis": "along c", "contact_hyperfine_field_T": null}}}, "structure": {"cell": {"a": 3.765, "c": 7.544}, "sites": [["Ni", "1a", 0, 0, 0], ["Ru", "1b", 0, 0, 0.5], ["Rh", "1c", 0.5, 0.5, 0], ["Rh", "1d", 0.5, 0.5, 0.5], ["Rh", "4i", 0, 0.5, 0.25]], "relaxed_in": "r²SCAN", "starting_structure": "a calculated one from the Alexandria database"}, "ground_state": {"method": "r²SCAN", "program": "dft", "energy_above_hull_meV_per_atom": 24, "magnetic_order": "antiferromagnetic"}, "notes_on_the_results": {"notes": ["At Ru the calculation gives a contact hyperfine field of size 2.5 T.", "By Löwdin's projections, Ru's d orbitals hold 7.16 electrons, and dxy + dx²−y² − (dxz + dyz)/2 − dz² is +0.01, with z along the axis of Vzz. These counts move charge from anions to cations, so they compare only between sites with like neighbours, and to about 0.03 electron. A positive imbalance makes Vzz more positive, but uneven p orbitals, which aren't counted, often outweigh it."]}, "run_times": {"this_property": ["r²SCAN single point with electric field gradients, 2 runs (16 atoms, spin-polarised): 50 s (400 k-points) and 78 s (882 k-points) on 16 vCPUs (AMD EPYC).", "r²SCAN single point (16 atoms, 400 k-points, spin-polarised): 65 s on 16 vCPUs (AMD EPYC).", "Together these used 51 vCPU-minutes."]}}